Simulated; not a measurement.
{"material": "amorphous SiO₂/largely crystalline HfO₂ with an oxide layer of 50% C and 50% Dy", "family": "dipole layers between amorphous silica and largely crystalline hafnia", "design": {"dopant": "Dy", "codopant": "C", "share": 50}, "added_cations_1e14_per_cm2": {"C": 3.63, "Dy": 3.63}, "method": "Learned potentials made this structure. NEP89 quenched the two films, and PET-MAD relaxed them, and then, with every mass set to 25 u, melted the middle of the stack at 5000 K, held it at 3200 K for 4.5 ps, cooled it to 1400 K in 9 ps and then to 100 K, and relaxed it. r²SCAN in our DFT code at 500 eV (PAW, Γ point, dipole correction) then relaxed it for up to 12 steps, towards 0.12 eV/Å. Atoms tagged 0 stayed where the potentials put them, and those tagged 2 moved as one body. The undoped stacks' and crystalline oxides' values were calculated beforehand in our DFT code, with the same PAW files. A threshold shift is the vacuum step of a blank, which is the same stack with a layer of HfO₂, less this stack's. The learned potential is poor for open 4f shells, so it melted Y in place of Dy, and only the DFT relaxation tells the two apart. There Dy is trivalent, with its 4f electrons held in the core, so their levels are left out of the gap. In trials with C alone, no chain of bonds joined the silica to the hafnia in 12 of 16 cells. The shift of such a cell is that of two separate faces with the oxide between them, and not of a bonded gate stack. About half of the carbon was free CO₂.", "check_against_measurements": "This method missed its check: for six elements, differences between mean shifts were 0.32 V off, where 0.25 was allowed and predicting no change gives 0.44. That supports a large change's direction, and not its size. The other quantities are unchecked. No measured shift was compared for C. Measured with Dy alone, in other stacks: about −0.25 V from a 1 nm cap, of which an unknown share reached the interface (Van Elshocht et al., Journal of Vacuum Science and Technology B 27, 209, 2009).", "limits": "There is no silicon channel, gate metal or fixed charge, and the layer was put at the interface by hand. The potentials have no explicit long-range electrostatics. PET-MAD's energies favour large dipoles more than r²SCAN's do, so it probably exaggerates differences between layers. The slab's free faces can set its gap. The melt's height is fixed by an assumed volume for each oxide, which the added thickness mostly repeats.", "note": "This is one small glass. Its step scatters from glass to glass by 0.6 to 1.2 V, depending on the layer, so only the mean of many is a prediction. A state's shares are as our DFT code divides it among the atoms, and another division would give other shares.", "caution": "Some of these results are doubtful; see the notes after them.", "zero_of_the_shifts": "The blank only adds HfO₂ to HfO₂, which should shift nothing, yet its vacuum step lies 0.26 ± 0.05 V from that of the stack with no layer, for an unknown cause. So the zero of these shifts is unsure by about that much, and those from the blank were mostly more negative than the measured ones.", "threshold_shift_of_all_cells_V": {"mean": -0.302, "standard_error": 0.087, "cells": 124, "mean_from_the_stack_with_no_layer": -0.033}, "r2SCAN": {"vacuum_step_hafnia_less_silica_eV": -2.919, "slab_gap_eV": 2.806, "highest_filled_state_shares": {"O": 0.96, "Si": 0.04, "Hf": 0.0, "Dy": 0.0, "C": 0.0}, "lowest_empty_state_shares": {"O": 0.4, "Si": 0.0, "Hf": 0.55, "Dy": 0.05, "C": 0.0}, "threshold_shift_V": 1.969, "largest_force_left_eV_per_angstrom": 0.084, "dopants": {"C": {"effective_coordination_number": 2.69, "oxygen_bond_angstrom": 1.25, "share_of_its_oxygens_on_Si": 0.0, "share_of_its_oxygens_on_Hf": 0.45}, "Dy": {"effective_coordination_number": 5.45, "oxygen_bond_angstrom": 2.26, "share_of_its_oxygens_on_Si": 0.14, "share_of_its_oxygens_on_Hf": 0.62}}, "Si_O_Si_bridges": 48, "oxygens_on_one_Si": 1, "O_O_bonds": 0}, "structure_from_the_learned_potentials": {"cell_angstrom": [10.5, 10.5, 30.0], "elements": "O O O O Si O O Si O O O Si O O Si O O Si O O O O O O O O O O Si O Si O Si O O Si O Si O O O O Si O Si O O Si O O Si Si Si O O Si O O O O O Si Si O Si Si O Si Si Si O O O O O O O O O O Hf Hf Hf Hf Hf O Hf O O Hf Hf O O O O O O O O Hf O O O Hf Hf O Hf O O Hf Hf O Hf O O Hf O O O O O O Hf O O Hf Hf Hf O O Hf Hf Hf O Hf O O O O O O O O O Dy C C C O Dy O O O C Dy O O O O O O Dy O O O O", "tags": "0100001010110000100011001011011001110111011010101010100011111110001101102121212122212111221212222211221212211112222121111221121121112222111112211111111111111111111111", "positions_angstrom": [[1.927, 1.31, 7.776], [8.707, 6.697, 9.935], [3.949, 4.829, 6.005], [0.362, 1.265, 5.655], [1.901, 1.433, 6.143], [4.692, 8.739, 5.521], [6.627, 5.489, 12.426], [2.369, 4.428, 6.135], [0.614, 1.313, 12.274], [0.579, 6.617, 7.579], [0.518, 6.58, 11.813], [5.322, 4.642, 11.886], [9.398, 4.539, 7.356], [5.057, 4.369, 8.206], [8.849, 8.543, 6.2], [2.846, 0.21, 5.629], [1.283, 9.126, 11.983], [0.757, 1.27, 8.892], [10.086, 7.746, 5.479], [2.122, 8.178, 6.0], [9.36, 9.909, 12.152], [8.886, 5.032, 11.706], [7.41, 8.107, 5.568], [7.438, 3.297, 8.581], [4.66, 0.891, 12.307], [5.612, 6.641, 6.814], [4.94, 7.778, 9.494], [2.588, 7.448, 10.438], [5.364, 5.053, 6.775], [0.677, 3.976, 12.042], [3.988, 2.219, 12.984], [6.166, 9.104, 7.639], [8.04, 3.655, 7.104], [2.834, 2.59, 11.905], [0.211, 5.041, 9.68], [9.156, 8.08, 9.324], [9.86, 1.13, 8.088], [0.32, 10.38, 11.602], [3.619, 1.85, 14.482], [1.028, 2.524, 9.899], [2.357, 2.89, 5.581], [8.204, 9.202, 10.008], [7.744, 6.083, 11.151], [6.804, 4.389, 6.294], [1.294, 2.59, 11.514], [1.598, 4.3, 7.59], [4.504, 8.65, 11.869], [5.981, 8.136, 6.331], [6.742, 10.011, 12.014], [1.528, 5.65, 5.38], [5.203, 10.113, 11.531], [9.491, 1.085, 6.501], [6.224, 4.137, 9.334], [8.904, 10.156, 6.049], [3.611, 9.394, 7.827], [0.962, 7.053, 6.061], [4.82, 3.652, 13.06], [0.209, 8.191, 9.744], [6.708, 5.551, 9.946], [0.615, 0.101, 10.006], [5.564, 3.524, 10.68], [8.03, 9.166, 11.618], [4.136, 7.398, 10.856], [8.875, 8.168, 7.775], [4.966, 9.235, 8.718], [0.256, 5.11, 8.094], [4.335, 5.893, 11.452], [10.429, 5.173, 11.27], [3.306, 9.262, 6.227], [1.15, 7.826, 11.005], [5.101, 10.337, 9.895], [8.444, 2.309, 6.281], [2.54, 6.531, 24.558], [2.547, 0.05, 21.046], [2.536, 1.282, 24.561], [2.834, 7.339, 19.567], [6.038, 8.971, 24.616], [4.621, 2.595, 17.727], [4.285, 1.321, 22.606], [6.877, 8.775, 14.792], [9.539, 5.16, 23.086], [4.288, 2.574, 24.191], [0.79, 7.823, 24.188], [7.603, 6.554, 20.422], [7.787, 7.824, 24.188], [2.063, 1.963, 16.995], [0.696, 9.875, 20.51], [0.077, 8.047, 20.549], [7.788, 1.324, 22.606], [0.789, 2.573, 24.189], [6.035, 3.636, 18.623], [2.539, 8.971, 24.62], [5.507, 6.476, 15.837], [0.79, 4.045, 22.8], [0.784, 1.322, 22.604], [2.539, 3.722, 24.618], [9.537, 6.528, 24.558], [7.786, 6.573, 22.604], [0.569, 1.217, 19.34], [0.986, 2.619, 20.67], [6.037, 6.53, 24.558], [9.539, 3.719, 24.612], [4.384, 0.01, 18.749], [2.541, 10.41, 23.092], [2.481, 8.02, 17.712], [6.038, 1.281, 24.561], [6.038, 5.16, 23.087], [2.493, 9.714, 16.55], [9.331, 0.055, 20.981], [4.315, 6.19, 20.449], [4.298, 1.148, 20.328], [7.788, 9.296, 22.8], [6.038, 10.41, 23.091], [9.539, 8.968, 24.612], [6.039, 3.722, 24.615], [9.33, 8.056, 17.346], [4.286, 6.571, 22.601], [1.512, 4.49, 15.967], [6.252, 0.022, 20.786], [1.419, 9.418, 18.754], [6.071, 5.25, 21.048], [4.288, 4.044, 22.801], [4.288, 7.822, 24.188], [7.571, 5.134, 18.974], [0.776, 4.154, 19.23], [7.789, 2.574, 24.189], [7.789, 1.46, 20.564], [0.901, 6.367, 20.127], [4.288, 9.294, 22.802], [2.466, 5.299, 21.018], [1.024, 0.354, 17.43], [9.188, 3.975, 19.013], [9.54, 10.409, 23.089], [0.792, 9.296, 22.802], [2.539, 5.159, 23.088], [7.788, 4.046, 22.799], [6.858, 3.809, 16.734], [8.167, 7.918, 19.052], [4.5, 4.986, 18.853], [5.77, 7.588, 20.192], [9.513, 5.541, 20.674], [9.539, 1.277, 24.561], [0.787, 6.57, 22.604], [9.094, 4.017, 16.946], [6.107, 9.159, 18.794], [6.734, 9.409, 15.857], [1.376, 5.406, 15.256], [4.587, 6.889, 16.548], [9.431, 2.851, 20.771], [4.022, 0.953, 16.334], [1.23, 6.315, 14.57], [4.698, 7.891, 17.41], [3.363, 6.42, 16.531], [7.998, 4.128, 16.221], [7.377, 6.6, 14.393], [0.668, 6.978, 18.022], [7.906, 2.397, 18.791], [8.045, 4.552, 15.044], [5.893, 2.488, 20.329], [7.418, 9.107, 16.944], [9.99, 9.838, 16.785], [2.763, 3.737, 17.98], [7.824, 7.579, 12.122], [2.896, 2.614, 20.038], [5.887, 10.347, 16.019], [8.902, 7.037, 15.835]]}, "structure_after_r2SCAN": {"cell_angstrom": [10.5, 10.5, 30.0], "elements": "O O O O Si O O Si O O O Si O O Si O O Si O O O O O O O O O O Si O Si O Si O O Si O Si O O O O Si O Si O O Si O O Si Si Si O O Si O O O O O Si Si O Si Si O Si Si Si O O O O O O O O O O Hf Hf Hf Hf Hf O Hf O O Hf Hf O O O O O O O O Hf O O O Hf Hf O Hf O O Hf Hf O Hf O O Hf O O O O O O Hf O O Hf Hf Hf O O Hf Hf Hf O Hf O O O O O O O O O Dy C C C O Dy O O O C Dy O O O O O O Dy O O O O", "tags": "0100001010110000100011001011011001110111011010101010100011111110001101102121212122212111221212222211221212211112222121111221121121112222111112211111111111111111111111", "positions_angstrom": [[1.927, 1.31, 7.776], [8.708, 6.717, 9.948], [3.949, 4.829, 6.005], [0.362, 1.265, 5.655], [1.901, 1.433, 6.143], [4.692, 8.739, 5.521], [6.586, 5.454, 12.367], [2.369, 4.428, 6.135], [0.606, 1.333, 12.268], [0.579, 6.617, 7.579], [0.544, 6.59, 11.811], [5.273, 4.627, 11.825], [9.398, 4.539, 7.356], [5.057, 4.369, 8.206], [8.849, 8.543, 6.2], [2.846, 0.21, 5.629], [1.288, 9.135, 12.0], [0.757, 1.27, 8.892], [10.086, 7.746, 5.479], [2.122, 8.178, 6.0], [9.364, 9.893, 12.138], [8.887, 5.054, 11.708], [7.41, 8.107, 5.568], [7.438, 3.297, 8.581], [4.633, 0.883, 12.316], [5.612, 6.641, 6.814], [4.952, 7.779, 9.491], [2.587, 7.494, 10.418], [5.364, 5.053, 6.775], [0.686, 3.989, 12.044], [3.881, 2.235, 12.831], [6.166, 9.104, 7.639], [8.04, 3.655, 7.104], [2.83, 2.56, 11.642], [0.214, 5.069, 9.683], [9.146, 8.094, 9.32], [9.86, 1.13, 8.088], [0.329, 10.387, 11.599], [3.276, 1.917, 14.26], [0.885, 2.556, 9.868], [2.357, 2.89, 5.581], [8.184, 9.213, 9.996], [7.735, 6.078, 11.127], [6.804, 4.389, 6.294], [1.248, 2.604, 11.453], [1.598, 4.3, 7.59], [4.519, 8.64, 11.874], [5.981, 8.136, 6.331], [6.744, 10.049, 12.002], [1.528, 5.65, 5.38], [5.2, 10.114, 11.53], [9.491, 1.085, 6.501], [6.23, 4.134, 9.31], [8.904, 10.156, 6.049], [3.611, 9.394, 7.827], [0.962, 7.053, 6.061], [4.723, 3.65, 12.991], [0.192, 8.22, 9.761], [6.716, 5.55, 9.912], [0.683, 0.106, 10.016], [5.563, 3.511, 10.648], [8.015, 9.177, 11.599], [4.13, 7.411, 10.835], [8.875, 8.168, 7.775], [4.966, 9.235, 8.718], [0.256, 5.11, 8.094], [4.306, 5.897, 11.42], [10.431, 5.192, 11.266], [3.306, 9.262, 6.227], [1.151, 7.848, 11.002], [5.088, 10.335, 9.901], [8.444, 2.309, 6.281], [2.152, 6.639, 24.332], [2.154, 0.167, 20.822], [2.148, 1.39, 24.334], [2.434, 7.365, 19.289], [5.65, 9.08, 24.39], [4.268, 2.77, 17.292], [3.897, 1.43, 22.38], [6.471, 8.824, 14.612], [9.151, 5.268, 22.86], [3.9, 2.683, 23.964], [0.402, 7.932, 23.962], [7.193, 6.64, 20.196], [7.399, 7.932, 23.962], [1.692, 2.034, 16.799], [0.312, 9.958, 20.272], [-0.284, 8.131, 20.304], [7.4, 1.432, 22.379], [0.401, 2.682, 23.963], [5.686, 3.7, 18.269], [2.151, 9.08, 24.394], [5.108, 6.474, 15.683], [0.402, 4.154, 22.574], [0.396, 1.431, 22.378], [2.151, 3.831, 24.392], [9.149, 6.636, 24.332], [7.398, 6.682, 22.377], [0.176, 1.294, 19.105], [0.633, 2.698, 20.403], [5.649, 6.639, 24.332], [9.151, 3.828, 24.385], [4.0, 0.173, 18.508], [2.153, 10.518, 22.865], [2.033, 8.073, 17.443], [5.65, 1.39, 24.334], [5.65, 5.268, 22.861], [2.074, 9.769, 16.301], [8.943, 0.146, 20.751], [3.925, 6.232, 20.2], [3.914, 1.261, 20.112], [7.4, 9.405, 22.574], [5.65, 10.519, 22.864], [9.151, 9.076, 24.385], [5.651, 3.83, 24.389], [8.897, 8.168, 17.19], [3.898, 6.68, 22.375], [1.018, 4.511, 15.713], [5.841, 0.124, 20.589], [1.076, 9.51, 18.528], [5.68, 5.348, 20.843], [3.9, 4.153, 22.575], [3.9, 7.93, 23.962], [7.177, 5.227, 18.754], [0.402, 4.249, 19.012], [7.401, 2.683, 23.963], [7.419, 1.547, 20.325], [0.531, 6.44, 19.888], [3.9, 9.403, 22.575], [2.085, 5.372, 20.802], [0.636, 0.428, 17.181], [8.81, 4.08, 18.824], [9.152, 10.518, 22.862], [0.404, 9.404, 22.576], [2.151, 5.268, 22.862], [7.4, 4.155, 22.573], [6.635, 3.948, 16.452], [7.749, 8.054, 18.9], [4.16, 5.034, 18.625], [5.344, 7.656, 19.931], [9.116, 5.637, 20.459], [9.151, 1.386, 24.335], [0.399, 6.679, 22.378], [8.856, 4.111, 16.779], [5.654, 9.244, 18.555], [6.319, 9.462, 15.67], [0.789, 5.503, 15.136], [4.168, 6.882, 16.371], [9.06, 2.928, 20.557], [3.615, 1.013, 16.093], [0.586, 6.49, 14.582], [4.239, 7.955, 17.154], [2.965, 6.35, 16.4], [7.81, 4.233, 15.99], [7.022, 6.654, 14.262], [0.245, 7.047, 17.81], [7.554, 2.488, 18.551], [7.935, 4.643, 14.82], [5.509, 2.573, 20.002], [7.004, 9.164, 16.764], [9.571, 9.925, 16.611], [2.408, 3.872, 17.652], [7.742, 7.59, 12.104], [2.533, 2.713, 19.733], [5.469, 10.39, 15.839], [8.489, 7.081, 15.744]]}, "notes_on_the_results": {"known_limit": "Where our DFT code holds a lanthanide's 4f shell in the core, it uses pslibrary's PAW files with an added f projector. That projector was set by agreement with VASP, so a repeat in VASP isn't wholly independent. "}, "run_times": ["melt and quench of 2 cells with the learned potential PET-MAD, 64 runs (166 atoms): 3,417 to 6,874 s each on 4 vCPUs (AMD EPYC, Intel Xeon).", "r²SCAN relaxation in our DFT code, 124 runs (166 atoms): 164 to 922 s each on 16 vCPUs (AMD EPYC, Intel Xeon).", "HSE06 single point in our DFT code, 4 runs (166 atoms): 474 to 797 s each on 16 vCPUs (AMD EPYC, Intel Xeon)."]}